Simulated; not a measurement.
{"formula": "K2SrCeTe4", "space_group": "P2/m", "property": "orbital make-up of the electronic states", "method": {"name": "r²SCAN+rVV10, with Löwdin's projections of the states", "program": "our DFT code", "known_error": "In our tests on 61 crystals, our DFT code and VASP agreed within 0.05 eV on a centre and 1 point on a share nine times in ten, but another choice of orbitals often changes a share by 10 to 60% of itself, and typically moves a centre by 0.1 eV, or by 0.3 for an early metal's d and 0.7 for a metal's p."}, "notes": ["Our DFT code projects the states on free atoms' orbitals, made orthogonal by Löwdin's method, and our own script averages over energy, so counts and shares are approximate.", "A shell's centre is the mean energy of the middle 80% of its filled states, over all its element's atoms, and its marks are the means around their 10% and 90% points. Its count includes its share of the bonds, so a formally empty shell has one too.", "Energies are from the valence-band top, and states are counted down to −12 eV, or −17 for K 3p, Ce 5d, Te 5s and Te 5p. A shell may have gaps between its marks, so its centre is a mean and needn't be a level. Weight in a distant band can pull a mark far out, and the centre too.", "The shares of the highest filled and the lowest empty state are means over any states that are degenerate with them. Those within 0.3 eV can differ, since a flatter band nearby can outweigh that state.", "The rest of the states lies in shells that aren't named, such as most elements' outer s, or in no orbital, as between the atoms. Most metals' empty p shells aren't projected on, so their neighbours' counts and shares take in part of that weight.", "The empty d shell of Sr is projected on for the shares, and not for the counts.", "The d shells of Sr and Ce are wide enough to take in part of the neighbours' states, so their weight in the filled states can be too high.", "These states are calculated without spin–orbit coupling, which would split Ce 4f and Te 5p.", "The remaining notes are on the crystal's structure and ground state.", "r²SCAN leaves the 4f electron of trivalent Ce at the Fermi level, which can make an insulator a metal. A partly filled 4f shell has several states in r²SCAN, and a calculation can end in one that is up to 0.1 eV per atom above the lowest.", "Without spin–orbit coupling, a narrow gap in r²SCAN+rVV10 of a compound of Sb, Te, Hg or Tl can be too wide as well as too narrow.", "With spin–orbit coupling a gap in r²SCAN+rVV10 is usually too narrow, so it needn't be nearer the real one than the gap without."], "caution": "The crystal's structure or ground state is in some doubt; see the notes after the results.", "values": {"filled_shells": {"K 3p": {"electrons_per_atom": 6.0, "centre_eV": -13.42, "lower_mark_eV": -13.7, "upper_mark_eV": -13.1}, "Ce 5d": {"electrons_per_atom": 2.1, "centre_eV": null, "lower_mark_eV": null, "upper_mark_eV": -1.0}, "Ce 4f": {"electrons_per_atom": 1.1, "centre_eV": -0.6, "lower_mark_eV": -1.2, "upper_mark_eV": -0.2}, "Te 5s": {"electrons_per_atom": 1.8, "centre_eV": -9.63, "lower_mark_eV": -10.0, "upper_mark_eV": -9.3}, "Te 5p": {"electrons_per_atom": 4.9, "centre_eV": -1.18, "lower_mark_eV": -2.1, "upper_mark_eV": -0.4}}, "shares_within_0.3_eV_of_the_valence_band_top_percent": {"Te 5p": 81, "Ce 4f": 14, "Sr 4d": 2, "Ce 5d": 1, "the rest": 2}, "shares_within_0.3_eV_of_the_conduction_band_bottom_percent": {"Ce 4f": 96, "Te 5p": 2}, "shares_of_the_highest_filled_state_percent": {"Te 5p": 74, "Ce 4f": 25, "the rest": 1}, "shares_of_the_lowest_empty_state_percent": {"Ce 4f": 99}}, "structure": {"cell": {"a": 8.055, "b": 4.659, "c": 8.475, "beta": 108.25}, "sites": [["K", "1a", 0, 0, 0], ["K", "1e", 0.5, 0.5, 0], ["Sr", "1f", 0, 0.5, 0.5], ["Ce", "1g", 0.5, 0, 0.5], ["Te", "2m", 0.2608, 0, 0.7191], ["Te", "2n", 0.2786, 0.5, 0.2864]], "relaxed_in": "r²SCAN+rVV10", "starting_structure": "a calculated one from the Alexandria database"}, "ground_state": {"method": "r²SCAN+rVV10", "program": "our DFT code", "energy_above_hull_meV_per_atom": 43, "magnetic_order": "none"}, "notes_on_the_results": {"notes": ["Part of Ce 5d lies far down, among the s bands, which pull its lower mark down to −8.6 eV, and can pull its centre too, which comes out at −2.23 eV, so neither is given as a value.", "The highest energy at which K 3p holds most of the states is −13.04 eV, and the next band begins 2.75 eV above that.", "The remaining notes are on the crystal's structure and ground state.", "Its Ce comes out tetravalent, with no moment, which is doubtful in a compound without N, O, F or Cl: in our tests Ce was trivalent in all 30 such compounds that had a gap and a measured structure, though most of their formulas ask for that. So the real crystal, if it exists, may have moments on Ce, and then a narrower gap or none, whatever the method's usual error."]}, "run_times": {"this_property": ["Our DFT code, r²SCAN+rVV10 single point with density of states, 2 runs (8 atoms, 112 k-points, 672-point k-mesh for the density of states): 53 to 56 s each on 16 vCPUs (Intel Xeon).", "Of these, the runs added for the analysis of the shells (methods run: r²SCAN+rVV10) used 15 vCPU-minutes.", "Of these, the runs added for the analysis of the band edges (methods run: r²SCAN+rVV10) used 14 vCPU-minutes.", "A calculation may also rest on runs that weren't added for it."]}}